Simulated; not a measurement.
{"series": "Guests making the same hops into vacancies of amorphous TiB₂, in which only the guest changes", "guest": "Ti", "host": "amorphous TiB₂", "what": "One Ti atom on a site of Ti, hopping into a vacancy of that site's element beside it. A real glass needn't diffuse by vacancies, which can close up, above all when it's warm.", "method": "Plane-wave PAW DFT in our DFT code, in neutral cells at the host's own lattice, with a Gaussian smearing of 0.1 eV and no vibrational terms. r²SCAN relaxed the atoms to about 0.025 eV/Å, and ran climbing-image elastic bands to 0.06, at the one k-point (¼, ¼, ¼) and without the program's default test that a top has only one unstable direction. Its energies are single points with a search for lower electronic states, on a shifted 2×2×2 mesh, with a smooth cutoff centred on 510 eV, and are extrapolated to no smearing. PBEsol and RPBE have the same structures, scaled to the host's volume in that functional, with no relaxation or search of their own, so a very low barrier can come out negative. They start from r²SCAN's state, or for a foreign guest from V to Ni afresh, with a moment on it.", "search": "The learned potential PET-MAD-S 1.6 tried 24 random vacancies, each with up to three of its nearest like atoms. 24 stayed open at both ends of a hop with a barrier, and each took its easiest such hop. r²SCAN ran 12 of them for the host's own atom, and these are among those that it confirmed. So they aren't a fair sample of all its sites, and probably favour that atom over a guest. A guest starts from that atom's band. The potential also relaxed three bowed paths for it, and r²SCAN ran the lowest that went another way, if that was about as low. Other neighbours' hops, and the vacancy's way back round the guest, weren't tried.", "definitions": "The substitution energy is that of exchanging a host atom for the guest, with both elements as reservoirs. It and the binding count from any lower state to which the host relaxed once its atom was put back (host_settled_by_eV). A vacancy's formation energy is against its own element too. The binding is positive where the guest makes the vacancy cheaper to form. The barrier is the path's top over its start. The activation over the host's own atom is the guest's barrier, less that atom's on the same hop and less the binding. An element's reference is its crystal, relaxed in each functional: hexagonal close-packed Ti. A rate is (kT/h) exp(−barrier/kT), with that prefactor assumed, for a guest that is already at the start. It ignores the hop back, and so is no rate of diffusion. Neighbours lie within 0.45 Å of the sum of the two covalent radii. Charges and volumes are Bader's, and are null where the program warned of unstable basins at or beside the guest, and for Be, whose charges proved erratic. Moments are Hirshfeld's, and in a host that is otherwise no magnet a small one on the cell alone may be an artefact. atoms_near lists those within 3.6 Å of the guest, by their x, y and z from it in Å. band is at the one k-point, and gives each image's distance of the guest from its start in Å, and its energy in eV. Of the other bands, an unfinished one was usually stopped as too high, so its top is no saddle, and one to no well ends under 0.05 eV below its top. band's_warnings are the program's own codes. estimated_change_at_a_relaxed_volume_eV comes from the pressures and the bulk modulus, and isn't included in any value.", "lab_check": "This sort of host hasn't been checked. In metallic glasses, changes between guests in the main method's mean activation over the host's own atom missed those in measured activation energies of diffusion by 105% of their size.", "known_errors": "Sites differ, and one guest's barriers in one host scatter by a median 60% of their mean. A missed path leaves a barrier too high. Twice as many bowed paths from another seed moved 48 barriers by a mean of 0.000 eV (0.0% of their mean size). Going from the one k-point to the mesh moved 1309 barriers of voids and vacancies by a mean of 0.05 eV (5% of their mean size), and a 3×3×3 mesh then moved 16 voids' barriers by a mean of 0.02 eV (1% of their mean size). VASP's r²SCAN, on the same structures, differed from 23 barriers by a mean of 0.005 eV (0.5% of their mean size). The test of a top's order left 13 voids' barriers unchanged, 12 of them in metallic glasses. Three more, in trial cells of nitrides, gave no comparison, as the repeat found a lower start. No larger cell was tried.", "the_host": {"cells": "3 periodic cells with no surface, chosen from four or five for a low energy and no strong Bragg peak, though so small a cell can be partly ordered or demixed. Learned potentials quenched them from the melt (NEP89, under 1 GPa, at about 100 and 500 K/ps). The learned PET-MAD-S 1.6 annealed each briefly and kept whichever of 450 or more local disturbances, swaps of unlike atoms among them, lowered it, and r²SCAN relaxed it to about zero stress. Such a glass can still settle further, and a deposited film can be more porous, less pure or crystalline.", "atoms_in_a_cell": {"B": 80, "Ti": 40}, "in_r²SCAN_without_spin": {"density_g_cm3": 4.17, "one_cell's_rough_bulk_modulus_GPa": 210, "states_at_the_Fermi_level_per_eV_and_atom": 0.28, "mean_Bader_charges_e": {"B": -0.72, "Ti": 1.43}}}, "over_the_hops": {"on_Ti_sites": {"barrier_eV": {"count": 4, "mean": {"r²SCAN": 1.71, "PBEsol": 1.74, "RPBE": 1.67}, "r²SCAN's_range": [1.49, 2.16], "r²SCAN's_standard_error": 0.16, "methods'_agreement_beyond_0.05_eV": {"on_each_member's_sign": {"agree": 4, "disagree": 0}, "on_each_pair's_order": {"agree": 5, "disagree": 0, "too_close_to_tell": 1}}}}}, "hops": [{"hop": 1, "cell": 2, "between_sites_of": "Ti", "barrier_eV": {"r²SCAN": 1.7, "PBEsol": 1.71, "RPBE": 1.64}, "vacancy's_formation_energy_with_no_guest_eV": {"r²SCAN": 2.41, "PBEsol": 2.81, "RPBE": 2.27}, "log10_of_the_hop's_rate_per_s": {"100 °C": {"r²SCAN": -10.1, "PBEsol": -10.2, "RPBE": -9.2, "spread": 1.0}, "400 °C": {"r²SCAN": 0.4, "PBEsol": 0.3, "RPBE": 0.9, "spread": 0.6}}, "in_r²SCAN": {"at_the_start": {"neighbours": {"B": {"count": 9, "shortest_Å": 2.23, "mean_Å": 2.37}, "Ti": {"count": 7, "shortest_Å": 2.94, "mean_Å": 3.17}}, "charge_e": 1.47, "volume_Å³": 9.7, "moment_μB": 0.0}, "at_the_top": {"neighbours": {"B": {"count": 10, "shortest_Å": 2.17, "mean_Å": 2.49}, "Ti": {"count": 5, "shortest_Å": 2.63, "mean_Å": 3.14}}, "charge_e": 1.46, "volume_Å³": 9.9, "moment_μB": 0.0}, "moving_most_across_the_top": "the guest", "jump_Å": 2.33, "neighbours_left_behind": 9, "other_atoms_that_moved_over_1_Å": [], "band": [[0.0, 0.0], [0.3, 0.25], [0.9, 1.37], [1.4, 1.77], [2.0, 1.16], [2.3, 0.95], [2.3, 1.13], [2.3, 1.22]], "band's_warnings": ["neb_end_point"], "moved_with_spin": false, "rise_in_the_cell's_pressure_from_start_to_top_GPa": 0.43, "estimated_change_at_a_relaxed_volume_eV": {"barrier": 0.01}}}, {"hop": 2, "cell": 2, "between_sites_of": "Ti", "barrier_eV": {"r²SCAN": 1.49, "PBEsol": 1.47, "RPBE": 1.5}, "end_over_start_eV": {"r²SCAN": -0.26, "PBEsol": -0.39, "RPBE": -0.18}, "vacancy's_formation_energy_with_no_guest_eV": {"r²SCAN": 3.32, "PBEsol": 3.61, "RPBE": 3.05}, "log10_of_the_hop's_rate_per_s": {"100 °C": {"r²SCAN": -7.2, "PBEsol": -6.9, "RPBE": -7.3, "spread": 0.4}, "400 °C": {"r²SCAN": 2.0, "PBEsol": 2.2, "RPBE": 1.9, "spread": 0.3}}, "in_r²SCAN": {"at_the_start": {"neighbours": {"B": {"count": 10, "shortest_Å": 2.29, "mean_Å": 2.46}, "Ti": {"count": 6, "shortest_Å": 2.7, "mean_Å": 3.06}}, "charge_e": 1.4, "volume_Å³": 9.8, "moment_μB": 0.0, "cell's_moment_μB": 0.5}, "at_the_top": {"neighbours": {"B": {"count": 7, "shortest_Å": 2.11, "mean_Å": 2.44}, "Ti": {"count": 6, "shortest_Å": 2.96, "mean_Å": 3.22}}, "charge_e": 1.46, "volume_Å³": 11.1, "moment_μB": 0.0}, "moving_most_across_the_top": "the guest", "at_the_end": {"neighbours": {"B": {"count": 11, "shortest_Å": 2.22, "mean_Å": 2.49}, "Ti": {"count": 4, "shortest_Å": 3.25, "mean_Å": 3.38}}, "charge_e": 1.55, "volume_Å³": 10.6, "moment_μB": 0.0}, "jump_Å": 3.43, "neighbours_left_behind": 12, "other_atoms_that_moved_over_1_Å": [], "band": [[0.0, 0.0], [0.1, 0.1], [0.2, 0.31], [0.5, 0.81], [1.1, 1.3], [1.6, 1.6], [2.4, 0.94], [3.1, 0.18], [3.3, -0.19], [3.4, -0.4], [3.4, -0.33]], "band's_warnings": ["neb_end_point"], "moved_with_spin": false, "rise_in_the_cell's_pressure_from_start_to_top_GPa": -0.1, "estimated_change_at_a_relaxed_volume_eV": {"barrier": 0.0}}}, {"hop": 3, "cell": 3, "between_sites_of": "Ti", "barrier_eV": {"r²SCAN": 1.51, "PBEsol": 1.51, "RPBE": 1.46}, "end_over_start_eV": {"r²SCAN": -0.29, "PBEsol": -0.45, "RPBE": -0.3}, "vacancy's_formation_energy_with_no_guest_eV": {"r²SCAN": 3.97, "PBEsol": 4.35, "RPBE": 3.72}, "log10_of_the_hop's_rate_per_s": {"100 °C": {"r²SCAN": -7.5, "PBEsol": -7.6, "RPBE": -6.8, "spread": 0.8}, "400 °C": {"r²SCAN": 1.8, "PBEsol": 1.8, "RPBE": 2.2, "spread": 0.4}}, "in_r²SCAN": {"at_the_start": {"neighbours": {"B": {"count": 9, "shortest_Å": 2.16, "mean_Å": 2.38}, "Ti": {"count": 7, "shortest_Å": 2.93, "mean_Å": 3.23}}, "charge_e": 1.52, "volume_Å³": 9.5, "moment_μB": 0.0}, "at_the_top": {"neighbours": {"B": {"count": 12, "shortest_Å": 2.13, "mean_Å": 2.51}, "Ti": {"count": 5, "shortest_Å": 3.1, "mean_Å": 3.42}}, "charge_e": 1.57, "volume_Å³": 9.9, "moment_μB": 0.0}, "moving_most_across_the_top": "the guest", "at_the_end": {"neighbours": {"B": {"count": 12, "shortest_Å": 2.32, "mean_Å": 2.45}, "Ti": {"count": 5, "shortest_Å": 2.8, "mean_Å": 3.04}}, "charge_e": 1.46, "volume_Å³": 9.2, "moment_μB": 0.0}, "jump_Å": 2.79, "neighbours_left_behind": 11, "other_atoms_that_moved_over_1_Å": [], "band": [[0.0, 0.0], [0.2, 0.18], [0.5, 0.59], [1.0, 1.03], [1.2, 1.3], [1.6, 1.46], [2.0, 1.14], [2.3, 0.58], [2.6, -0.13], [2.8, -0.42]], "moved_with_spin": false, "rise_in_the_cell's_pressure_from_start_to_top_GPa": 0.32, "estimated_change_at_a_relaxed_volume_eV": {"barrier": 0.0}}}, {"hop": 4, "cell": 3, "between_sites_of": "Ti", "barrier_eV": {"r²SCAN": 2.16, "PBEsol": 2.25, "RPBE": 2.08}, "end_over_start_eV": {"r²SCAN": 0.22, "PBEsol": 0.21, "RPBE": 0.24}, "vacancy's_formation_energy_with_no_guest_eV": {"r²SCAN": 3.67, "PBEsol": 3.9, "RPBE": 3.43}, "log10_of_the_hop's_rate_per_s": {"100 °C": {"r²SCAN": -16.3, "PBEsol": -17.5, "RPBE": -15.1, "spread": 2.4}, "400 °C": {"r²SCAN": -3.0, "PBEsol": -3.7, "RPBE": -2.4, "spread": 1.3}}, "in_r²SCAN": {"at_the_start": {"neighbours": {"B": {"count": 8, "shortest_Å": 2.25, "mean_Å": 2.34}, "Ti": {"count": 7, "shortest_Å": 2.77, "mean_Å": 3.09}}, "charge_e": 1.46, "volume_Å³": 9.5, "moment_μB": 0.0}, "at_the_top": {"neighbours": {"B": {"count": 7, "shortest_Å": 2.16, "mean_Å": 2.4}, "Ti": {"count": 4, "shortest_Å": 2.61, "mean_Å": 2.96}}, "charge_e": 1.46, "volume_Å³": 10.3, "moment_μB": 0.0}, "moving_most_across_the_top": "the guest", "at_the_end": {"neighbours": {"B": {"count": 9, "shortest_Å": 2.21, "mean_Å": 2.37}, "Ti": {"count": 7, "shortest_Å": 2.79, "mean_Å": 3.21}}, "charge_e": 1.52, "volume_Å³": 9.5, "moment_μB": 0.0}, "jump_Å": 2.71, "neighbours_left_behind": 11, "other_atoms_that_moved_over_1_Å": [], "band": [[0.0, 0.0], [0.2, 0.19], [0.5, 0.87], [1.0, 1.91], [1.4, 2.27], [1.9, 1.71], [2.4, 0.7], [2.7, 0.27]], "moved_with_spin": false, "rise_in_the_cell's_pressure_from_start_to_top_GPa": 0.44, "estimated_change_at_a_relaxed_volume_eV": {"barrier": 0.01}}}], "run_times": ["r²SCAN relaxations and elastic bands in our DFT code, for a hop into a vacancy, 4 runs (119 atoms): 24 to 36 s each on one H200.", "searches for lower electronic states, and single points in r²SCAN, PBEsol and RPBE, in our DFT code, 6 runs (119 to 120 atoms): 23 to 74 s each on one H200.", "r²SCAN relaxation of an element's crystal in our DFT code (2 atoms): 12 s on 8 vCPUs (AMD EPYC).", "PBEsol relaxation of an element's crystal in our DFT code (2 atoms): 8 s on 8 vCPUs (AMD EPYC).", "RPBE relaxation of an element's crystal in our DFT code (2 atoms): 8 s on 8 vCPUs (AMD EPYC).", "searches for lower electronic states, and single points in r²SCAN, PBEsol and RPBE, in our DFT code (120 atoms): 32 s on one H100."]}